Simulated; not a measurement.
{"material": "amorphous Hf₄₇Zr₃₀Al₂₃ oxynitride with 31% N", "family": "amorphous high-κ oxides", "design": {"base": "Hf", "second": "Al", "second_percent": 23, "third": "Zr", "third_percent": 30, "fourth": null, "fourth_percent": 0, "nitrogen": 31}, "nominal_atomic_percent": {"Al": 8.74, "Hf": 17.86, "N": 19.22, "O": 42.78, "Zr": 11.4}, "method": "One cell of this glass, which learned potentials quenched from the melt and DFT then relaxed. One cell's values scatter about the glass's. Springs kept the hot anions from pairing. So fast a quench leaves more disorder than a real glass has, and the composition may really crystallise or unmix. VASP then calculated the cells in r²SCAN+rVV10 at one k-point, without spin. A cell counts as relaxed if no force is over 0.15 eV/Å. A learned potential proposes how the ions follow a strain or a field, and directions in which it slides are pinned. That can leave one cell's modulus a fifth too high. The moduli are Voigt's averages, an upper bound. Neighbours are counted within 1.32 times the cation's usual distance to its three nearest anions, and their means are over the cations. The mean bond length averages each kind of bond's median. The formation energy is from the elements' crystals and molecules, whose runs had their own cutoff and k-meshes, with no correction. The electrons' responses are plain r²SCAN's. The spectrum is of independent electrons on a finer mesh, with the empty bands raised by HSE06's shift. Tauc's line is fitted where α is 30,000 to 200,000 per cm, and no gap is given where it ends well below the cells' lowest transitions. The index is at 633 nm, from ε∞ in a finite field, with that spectrum's dispersion.", "check_against_measurements": {"summary": "Against measurements on dense films and bulk glasses of oxides and oxynitrides, this method's mean error, and its root-mean-square error in a change, were: density 1% low and 5% (45 cases); Young's modulus 18% low and 21% (29 cases); index 1% high and 3% (34 cases); dielectric constant κ 3% low and 37% (76 cases); Tauc gap 13% low and 23% (31 cases, and 1 with no value). Over amorphous materials of all sorts, they were 1% high and 2% for 50 bond lengths, and 1% high and 13% for 53 coordination numbers. No formation energy or thermal conductivity was compared.", "properties": {"density": {"bar": "met", "least_change_taken_as_resolved": "12%"}, "Young's modulus": {"bar": "missed, with an error in a change of 21% (23% among films), against a bar of 11% and 64% for predicting no change", "least_change_taken_as_resolved": "26%"}, "refractive index": {"bar": "missed, with an error in a change of 4.1% among films, against a bar of 3.5% and 19% for predicting no change", "least_change_taken_as_resolved": "7%"}, "dielectric constant κ": {"bar": "missed, with an error in a change of 37% (45% among films), against a bar of 15% and 90% for predicting no change", "least_change_taken_as_resolved": "57%"}, "Tauc gap": {"bar": "missed, with an error in a change of 23%, against a bar of 9% and 39% for predicting no change", "least_change_taken_as_resolved": "26%"}, "mean bond length": {"bar": "missed, with an error in a change of 2.7% among films, against a bar of 2% and 22% for predicting no change", "least_change_taken_as_resolved": "4%"}, "mean coordination number": {"bar": "missed, with an error in a change of 13% (15% among films), against a bar of 10% and 69% for predicting no change", "least_change_taken_as_resolved": "17%"}}}, "known_limit": "In the comparison with measurements, five of nine films with much La or Zr had a calculated κ of 1.6 to 1.8 times the measured one, though two of LaLuO₃ had a third too little. So a rise in κ that comes from adding either may not be real.", "atoms_in_the_cell": {"Al": 9, "Hf": 17, "N": 19, "O": 43, "Zr": 12}, "density_g_per_cm3": 7.188, "youngs_modulus_gpa": 153.483, "mean_coordination": 5.711, "mean_bond_length_angstrom": 2.084, "formation_energy_ev_per_atom": -2.94, "bulk_modulus_gpa": 146.515, "shear_modulus_gpa": 57.9, "failures": [], "structure_from_the_learned_potential": {"cubic_cell_side_angstrom": 10.723, "positions_angstrom": {"Al": [[1.911, 3.048, 7.57], [1.175, 10.346, 7.228], [9.155, 8.517, 7.5], [4.71, 10.334, 4.578], [7.513, 4.833, 9.482], [2.168, 4.905, 10.364], [7.574, 7.384, 1.831], [2.978, 7.516, 0.847], [3.171, 5.24, 6.396]], "Hf": [[0.906, 2.826, 2.17], [10.6, 3.115, 10.063], [9.968, 3.696, 4.904], [4.011, 1.98, 2.774], [3.329, 9.538, 9.34], [6.483, 8.23, 9.777], [1.953, 5.734, 3.07], [5.244, 2.933, 7.931], [1.863, 1.579, 5.109], [7.065, 8.643, 4.937], [8.383, 2.728, 7.597], [9.047, 0.124, 9.502], [7.129, 2.146, 4.582], [8.68, 10.071, 1.897], [8.563, 4.789, 2.237], [9.9, 7.379, 4.586], [6.174, 10.707, 7.835]], "N": [[6.864, 4.27, 7.799], [7.316, 1.529, 8.931], [10.675, 10.108, 2.778], [8.887, 1.958, 5.746], [0.895, 10.415, 5.421], [8.263, 0.841, 0.644], [7.02, 8.903, 0.966], [5.784, 9.816, 5.999], [3.183, 0.466, 4.065], [6.688, 5.841, 2.196], [1.882, 3.277, 9.411], [5.098, 8.996, 8.437], [7.799, 9.478, 8.606], [4.527, 1.028, 8.767], [2.814, 9.284, 1.895], [6.555, 6.254, 10.019], [8.88, 5.594, 4.35], [4.958, 0.966, 1.023], [1.063, 7.325, 3.989]], "O": [[9.959, 1.824, 8.65], [3.503, 6.016, 10.424], [0.186, 1.559, 0.598], [2.118, 4.209, 1.285], [0.612, 5.589, 9.838], [4.946, 3.773, 2.289], [1.683, 5.364, 7.315], [7.288, 3.907, 0.361], [2.499, 3.011, 3.658], [8.972, 9.241, 5.598], [0.355, 4.51, 3.362], [6.285, 4.107, 4.871], [4.474, 8.429, 0.08], [9.15, 6.654, 1.253], [10.049, 3.878, 1.125], [3.309, 5.415, 4.641], [0.894, 3.269, 6.096], [8.407, 3.142, 3.354], [3.906, 6.399, 2.193], [6.074, 6.852, 4.876], [10.024, 9.456, 0.196], [7.994, 0.301, 3.601], [2.53, 9.159, 7.553], [1.816, 8.439, 10.305], [3.575, 8.766, 4.91], [9.29, 4.568, 6.675], [10.387, 9.884, 8.03], [4.353, 6.325, 7.03], [2.115, 0.303, 9.899], [3.572, 3.551, 6.945], [10.323, 7.308, 6.567], [1.395, 6.747, 1.353], [5.695, 9.291, 3.438], [7.712, 7.412, 6.69], [1.971, 1.27, 7.203], [8.329, 8.222, 3.263], [6.308, 1.846, 6.562], [2.419, 1.476, 1.514], [9.188, 4.312, 9.116], [4.867, 3.462, 9.984], [9.632, 7.317, 8.948], [5.52, 1.226, 3.934], [0.158, 1.941, 3.913]], "Zr": [[7.367, 5.531, 6.039], [4.976, 9.701, 1.641], [3.401, 1.861, 10.295], [5.2, 5.422, 3.626], [1.889, 9.285, 3.854], [4.285, 8.229, 6.685], [10.642, 7.369, 0.024], [1.18, 10.355, 0.984], [10.552, 5.772, 7.864], [5.266, 5.212, 0.568], [9.794, 0.243, 4.659], [6.692, 1.916, 0.142]]}}, "structure_relaxed_by_dft": {"cubic_cell_side_angstrom": 10.715, "positions_angstrom": {"Al": [[1.918, 2.962, 7.561], [1.18, 10.272, 7.202], [9.135, 8.524, 7.502], [4.691, 10.339, 4.573], [7.533, 4.853, 9.51], [2.161, 4.899, 10.342], [7.572, 7.385, 1.814], [2.981, 7.501, 0.852], [3.172, 5.223, 6.385]], "Hf": [[0.867, 2.782, 2.154], [10.598, 3.115, 10.044], [9.964, 3.703, 4.911], [3.994, 1.998, 2.765], [3.326, 9.506, 9.294], [6.485, 8.226, 9.761], [1.951, 5.671, 3.055], [5.236, 2.968, 7.942], [1.859, 1.568, 5.094], [7.068, 8.681, 4.914], [8.363, 2.738, 7.606], [9.063, 0.138, 9.504], [7.115, 2.144, 4.593], [8.688, 10.065, 1.902], [8.601, 4.807, 2.263], [9.895, 7.406, 4.582], [6.168, 10.714, 7.824]], "N": [[6.86, 4.299, 7.836], [7.304, 1.535, 8.966], [10.678, 10.104, 2.778], [8.887, 1.975, 5.746], [0.891, 10.373, 5.397], [8.278, 0.851, 0.663], [7.005, 8.904, 0.961], [5.79, 9.852, 5.977], [3.169, 0.474, 4.032], [6.698, 5.851, 2.228], [1.89, 3.277, 9.375], [5.108, 8.983, 8.396], [7.797, 9.504, 8.601], [4.495, 1.036, 8.725], [2.824, 9.241, 1.892], [6.552, 6.263, 10.052], [8.89, 5.618, 4.378], [4.94, 0.981, 1.017], [1.068, 7.274, 3.985]], "O": [[9.949, 1.833, 8.63], [3.494, 6.013, 10.42], [0.201, 1.538, 0.554], [2.088, 4.163, 1.249], [0.608, 5.584, 9.821], [4.961, 3.775, 2.291], [1.678, 5.474, 7.249], [7.294, 3.93, 0.381], [2.467, 3.033, 3.639], [8.953, 9.256, 5.614], [0.297, 4.497, 3.301], [6.298, 4.128, 4.91], [4.485, 8.423, 0.06], [9.157, 6.655, 1.261], [10.009, 3.824, 1.118], [3.312, 5.417, 4.633], [0.907, 3.281, 6.102], [8.39, 3.152, 3.372], [3.911, 6.372, 2.179], [6.019, 6.899, 4.917], [10.015, 9.449, 0.203], [7.972, 0.279, 3.627], [2.531, 9.09, 7.528], [1.815, 8.436, 10.308], [3.585, 8.765, 4.919], [9.261, 4.568, 6.669], [10.385, 9.867, 8.03], [4.412, 6.242, 7.038], [2.12, 0.283, 9.88], [3.549, 3.525, 6.927], [10.301, 7.328, 6.561], [1.397, 6.717, 1.353], [5.674, 9.307, 3.43], [7.675, 7.453, 6.704], [1.958, 1.209, 7.172], [8.323, 8.229, 3.249], [6.345, 1.881, 6.593], [2.404, 1.441, 1.524], [9.185, 4.304, 9.111], [4.86, 3.462, 9.975], [9.605, 7.305, 8.943], [5.492, 1.252, 3.939], [0.155, 1.938, 3.915]], "Zr": [[7.331, 5.559, 6.091], [4.981, 9.702, 1.627], [3.393, 1.843, 10.276], [5.215, 5.437, 3.644], [1.896, 9.233, 3.862], [4.368, 8.158, 6.645], [10.648, 7.363, 0.015], [1.2, 10.323, 0.978], [10.553, 5.78, 7.841], [5.254, 5.215, 0.589], [9.78, 0.257, 4.674], [6.711, 1.943, 0.18]]}}, "run_times": ["melt and quench on the learned potential PET-MAD-S 1.6 (with VASP's single points, to correct its pressure), 6 runs (100 atoms): 4,649 to 12,158 s each on 4 vCPUs (AMD EPYC, Intel Xeon).", "r²SCAN+rVV10 relaxation in VASP, 6 runs (100 atoms): 342 to 901 s each on 16 vCPUs (AMD EPYC).", "r²SCAN response to a field in VASP, 4 runs (100 atoms): 1,955 to 2,438 s each on 16 vCPUs (AMD EPYC).", "r²SCAN+rVV10 force constants in VASP, 4 runs (100 atoms): 433 to 1,125 s each on 16 vCPUs (AMD EPYC, Intel Xeon).", "r²SCAN+rVV10 elastic constants in VASP, 6 runs (100 atoms): 772 to 4,415 s each on 16 vCPUs (AMD EPYC).", "HSE06 levels in VASP, 4 runs (100 atoms): 177 to 411 s each on 16 vCPUs (AMD EPYC, Intel Xeon).", "r²SCAN optical spectrum in VASP, 4 runs (100 atoms): 512 to 1,227 s each on 16 vCPUs (AMD EPYC, Intel Xeon)."]}